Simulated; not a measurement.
{"formula": "Eu2(CN2)Cl2", "space_group": "C2/m", "property": "band gap and magnetic moments under pressure", "method": {"name": "r²SCAN, from cells of slightly less and more volume with the shape and atoms relaxed, at 0 K", "program": "dft", "known_error": "In our tests of r²SCAN on nine mostly stiff crystals without moments, the gap's dE/d ln V was on average 1.0 eV from the measured one and its dE/dP 7 meV per GPa, though a soft crystal's error per GPa can be many times that, and those tests say nothing of a magnet's slopes."}, "notes": ["The remaining notes are on the crystal's structure and ground state.", "r²SCAN can make the volume of a compound of divalent Eu 5% too small.", "r²SCAN puts europium's filled 4f states too high, so the real gap may be much wider than r²SCAN's.", "r²SCAN can choose the wrong magnetic order, or give one to a crystal that really has none."], "caution": "Some of these results are doubtful; see the notes after them.", "structure": {"cell": {"a": 9.626, "b": 4.192, "c": 7.188, "beta": 98.31}, "sites": [["Eu", "4i", 0.3185, 0, 0.23], ["C", "2a", 0, 0, 0], ["N", "4i", 0.1158, 0, 0.9466], ["Cl", "4i", 0.3714, 0, 0.6501]], "relaxed_in": "r²SCAN", "starting_structure": "a measured one from the Crystallography Open Database"}, "values": {"gap_slope_with_pressure_meV_per_GPa": null, "gap_slope_with_log_volume_eV": null, "least_direct_gap_slope_with_log_volume_eV": 2.05, "log_moment_slope_with_log_volume": 0.0, "hydrostatic_bulk_modulus_GPa": 46.4}, "ground_state": {"method": "r²SCAN", "program": "dft", "energy_above_hull_meV_per_atom": 0, "band_gap_eV": 1.14, "magnetic_order": "ferromagnetic"}, "notes_on_the_results": {"notes": ["With 2% less and more volume (steps of 0.02 in ln V), and the shape and atoms relaxed, in the same magnetic order, the pressure changes by +0.97 and −0.89 GPa, which is a bulk modulus of 46.4 GPa. Each 1% of volume changes a by 0.15%, b by 0.43% and c by 0.40%, and the angles too.", "The r²SCAN gap changes by −41 meV when squeezed and by +30 meV when stretched. Those make no single slope, as the bottom of the conduction bands moves to another k-point when stretched. The squeezed side alone gives a dE/d ln V of 2.06 eV and the stretched side 1.50, and neither counts as a result.", "The least direct gap changes by −41 meV when squeezed and by +41 meV when stretched, so its dE/d ln V is 2.05 eV and its dE/dP is −44.2 meV per GPa.", "The integral of the spin density's size, which is 2.03 μB per atom, changes by 0.00% when squeezed and by 0.00% when stretched, so d ln m/d ln V is 0.00. The net moment doesn't change."]}, "run_times": {"this_property": ["r²SCAN relaxation in a fixed cell, 7 runs (7 atoms, 288 k-points, spin-polarised): from 13 s (1 step) to 23 s (4 steps) on 16 vCPUs (AMD EPYC), summing to 2.2 min.", "r²SCAN single point with band energies, 3 runs (7 atoms, 288 k-points, spin-polarised): from 13 s (bands at 64 k-points) to 16 s (bands at 51 k-points) on 16 vCPUs (AMD EPYC), summing to 44 s.", "Together these used 47 vCPU-minutes."]}}